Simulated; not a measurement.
{"formula": "CrRh6Al", "space_group": "P4/mmm", "property": "magnetic ground state among collinear orders", "method": {"name": "r²SCAN", "program": "dft", "known_error": "On metals of V to Ni other than oxides and halides in our tests, it told rightly whether a magnet has a net moment or is an antiferromagnet in 82 of 96, made strong magnets' net moments 14% too large on average, and gave moments to 13 of 22 that have no magnetic order. Its competing phases and elements may have used any of our builds. Put on one zero, their energies agreed within 0.13 meV per atom in nine of ten, but about one magnetic run in fifty ended in another state."}, "notes": ["The moments are spins alone, and a site's is that within a sphere whose radius is about 0.4 of its atom's shortest bond.", "r²SCAN puts the magnetic metals Cr, Fe and Co too low in energy beside many of their compounds, so one that has been made can seem unstable, most of all where that element is among its competing phases.", "Plain r²SCAN's moments in the antiferromagnetic metals that we tested were about right where the measured ones are large, but 1 to 2 μB too high where those are about 2 μB or less. Plain r²SCAN also gives moments, small or large, to many metals that have no magnetic order."], "caution": "Some of these results are doubtful; see the notes after them.", "values": {"magnetic_order": "antiferromagnetic", "kind_of_order_is_decided_in_this_method": true, "net_moment_μB_per_formula_unit": 0.0, "site_moments_μB": {"Cr": [2.45, -2.45]}, "list_of_orders": [{"order": "the ground state's order (spins opposed in all of the Cr–Cr pairs at 3.79 Å and none at 5.35 Å)", "energy_meV_per_magnetic_atom": -31}, {"order": "spins opposed in none of the Cr–Cr pairs at 3.79 Å and half at 5.35 Å", "energy_meV_per_magnetic_atom": -3.8}, {"order": "parallel spins", "energy_meV_per_magnetic_atom": 0}, {"order": "spins opposed in none of the Cr–Cr pairs at 3.79 Å and all at 5.35 Å", "energy_meV_per_magnetic_atom": 6.3}]}, "structure": {"cell": {"a": 5.351, "c": 3.789}, "sites": [["Cr", "1a", 0, 0, 0], ["Rh", "2f", 0, 0.5, 0], ["Rh", "4k", 0.2472, 0.2472, 0.5], ["Al", "1c", 0.5, 0.5, 0]], "relaxed_in": "r²SCAN", "starting_structure": "a calculated one from the Alexandria database"}, "ground_state": {"method": "r²SCAN", "program": "dft", "energy_above_hull_meV_per_atom": 44}, "notes_on_the_results": {"notes": ["By their coarse meshes of k-points, the list's energies can be several meV off.", "Spins are opposed in all of the Cr–Cr pairs at 3.79 Å and in none at 5.35 Å. The spins form alternating (001) layers, 3.8 Å apart.", "This is the lowest state found from seven collinear starts. The list's distances and energies, per Cr, are from rougher runs with fewer k-points, on the structure relaxed from parallel spins. With the two compared states relaxed and with the full k-points, this state lies 37 meV per Cr below parallel spins. The list leaves out further states, from +31 up."]}}